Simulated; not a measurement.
{"formula": "KCaIBr2", "space_group": "Cmcm", "property": "effective masses", "method": {"name": "r²SCAN+rVV10 without spin–orbit coupling or phonons, as the bare bands' conductivity masses, averaged over each edge's carriers at 300 K", "program": "The DFT code and BoltzTraP2 26.3.1", "known_error": "In our tests against HSE06 with spin–orbit coupling, r²SCAN's mean masses were 8% off for the electrons of 12 semiconductors and 13% off for the holes of nine, which were mostly too light."}, "notes": ["A carrier's mass is the harmonic mean over directions.", "The distance to the next band is the least at one k-point, among the states within 0.1 eV of the edge.", "Spin–orbit coupling on its heavy atoms can change the masses markedly.", "Values are capped at 50 mₑ. A heavier mass is only rough, and the interpolation's noise can make it far too light.", "Coordinates of k are in the reciprocal axes of the conventional cell.", "The remaining notes are on the crystal's structure and ground state.", "The gap of a halide in r²SCAN+rVV10 is typically 25 to 35% too narrow, by our tests.", "With spin–orbit coupling a gap in r²SCAN+rVV10 is usually too narrow, so it needn't be nearer the real one than the gap without."], "caution": "Some of these results are doubtful; see the notes after them.", "structure": {"cell": {"a": 4.257, "b": 13.713, "c": 11.662}, "sites": [["K", "4c", 0, 0.2264, 0.25], ["Ca", "4a", 0, 0, 0], ["I", "4c", 0, 0.926, 0.25], ["Br", "8f", 0, 0.3638, 0.5554]], "relaxed_in": "r²SCAN+rVV10", "starting_structure": "a calculated one, made by putting other elements into a structure from the Materials Project or the Crystallography Open Database and relaxing it with the learned potential PET-OMat"}, "values": {"electron_mass_mₑ": 0.85, "electron_masses_by_direction_mₑ": {"along a": 0.45, "along b": 1.1, "along c": 2.4}, "electron_density_of_states_mass_mₑ": 1.0, "effective_density_of_conduction_states_at_300_K_per_cm3": 2.6e+19, "conduction_bottom_at": "zone-boundary point k = (0, 1, 0)", "distance_to_the_next_conduction_band_eV": 0.06, "hole_mass_mₑ": 1.2, "hole_masses_by_direction_mₑ": {"along a": 0.46, "along c": 3.9, "along b": "over 50"}, "hole_density_of_states_mass_mₑ": 3.6, "effective_density_of_valence_states_at_300_K_per_cm3": 1.7e+20, "valence_top_at": "Γ", "distance_to_the_next_valence_band_eV": 0.0}, "ground_state": {"method": "r²SCAN+rVV10", "program": "dft", "energy_above_hull_meV_per_atom": 17, "magnetic_order": "none"}, "notes_on_the_results": {"notes": ["The valence band comes within 0.02 eV of its top at the zone-boundary point k = (0, 1, 0) too.", "Holes, whose edge lies at Γ: 0.46 mₑ along a, 3.86 along c and 2800 along b, with a harmonic mean of 1.23. Their band comes within 0.02 eV of that edge at the zone-boundary point k = (0, 1, 0), where the gap counts as direct. Their density-of-states mass, with all bands and valleys, is 3.63 mₑ. At the edge's own wavevector, the next band lies 0.16 eV lower. Among the states within 0.1 eV of the edge, that vertical distance falls to zero.", "HSE06 puts the conduction bottom at Γ, so the electrons' masses may differ from these."]}, "run_times": {"this_property": ["r²SCAN+rVV10 single point with band energies (10 atoms, 24 k-points, bands at 40 k-points): 11 s on 4 vCPUs (AMD EPYC).", "r²SCAN+rVV10 single point with band energies, 4 runs (10 atoms, 24 k-points): from 6 s (bands at 245 k-points) to 17 s (bands at 320 k-points) on 16 vCPUs, summing to 49 s.", "BoltzTraP2, band interpolation and Boltzmann transport (10 atoms, 4 bands, 363 irreducible k-points): 5 s on 4 vCPUs (AMD EPYC).", "Together these used 14 vCPU-minutes."]}}